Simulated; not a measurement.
{"formula": "MgCd3O4", "space_group": "P-43m", "property": "electric field gradients and quadrupole couplings", "method": {"name": "r²SCAN", "program": "dft", "known_error": "In our tests on 74 crystals, 83 quadrupole couplings of various elements lay typically 10% from the measured ones, and within 25% four times in five, though small ones can be far off."}, "notes": ["The gradients are for atoms at rest. Vzz is the tensor's principal value of largest size. A coupling is the size of eQVzz/h, for the isotope's tabulated quadrupole moment Q (Stone, IAEA, INDC(NDS)-0833, 2021).", "The remaining notes are on the crystal's structure and ground state.", "The gap of an oxide of Zn, Cd, In or tetravalent Sn in r²SCAN is often half the real one."], "caution": "The crystal's structure or ground state is in some doubt; see the notes after the results.", "structure": {"cell": {"a": 4.938}, "sites": [["Mg", "1a", 0, 0, 0], ["Cd", "3c", 0, 0.5, 0.5], ["O", "4e", 0.2315, 0.2315, 0.2315]], "relaxed_in": "r²SCAN", "starting_structure": "a calculated one from the Alexandria database"}, "values": {"sites": {"Mg": {"Vzz_1e21_V_per_m2": 0.0}, "Cd": {"Vzz_1e21_V_per_m2": 5.59, "asymmetry": 0.0}, "O": {"Vzz_1e21_V_per_m2": -1.83, "asymmetry": 0.0, "Vzz_axis": "along ⟨111⟩ (towards a neighbouring Mg)", "isotope": "17O", "quadrupole_coupling_size_MHz": 1.13, "highest_NQR_line_MHz": 0.339}}}, "ground_state": {"method": "r²SCAN", "program": "dft", "energy_above_hull_meV_per_atom": 110, "magnetic_order": "none"}, "notes_on_the_results": {"notes": ["Among the atoms of O, Vzz lies along 4 different directions.", "By Löwdin's projections, O's p orbital along the axis of Vzz holds 1.82 electrons, and the two across it 1.78 each on average. These counts move charge from anions to cations, so they compare only between sites with like neighbours, and to about 0.03 electron. In our tests an imbalance of under 0.2 electron followed the gradient poorly.", "The remaining notes are on the crystal's structure and ground state.", "Another structure of this formula, one built by analogy with a form of CaCd₃O₄, in space group Cmmm, lies 49 meV per atom below the crystal."]}, "run_times": {"this_property": ["r²SCAN single point with electric field gradients (8 atoms, 500 k-points): 6 s on 4 vCPUs (AMD EPYC).", "r²SCAN single point (8 atoms, 500 k-points): 6 s on 4 vCPUs (AMD EPYC).", "Together these used 48 vCPU-seconds."]}}